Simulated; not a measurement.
{"formula": "MnSe2O5", "space_group": "Pbcn", "property": "altermagnetism and spin splitting", "method": {"name": "r²SCAN+U (U = 1.7 eV on Mn)", "program": "dft", "known_error": "Its classing of a given order agreed with a second analysis for all 137 antiferromagnets in our tests, and r²SCAN overstated the largest splitting by 40% in the one metal that we set against photoemission (Yang et al., arXiv:2405.12575)."}, "notes": ["These values belong to the calculated collinear order, which may well not be the real one, and another order would have others.", "The remaining notes are on the crystal's structure and ground state.", "In our tests on oxides of divalent Mn or Ni, the gap in r²SCAN with a U was mostly too narrow, by up to 1.8 eV.", "r²SCAN+U can choose the wrong magnetic order, or give one to a crystal that really has none."], "caution": "Some of these results are doubtful; see the notes after them.", "values": {"is_altermagnet": true, "largest_spin_moment_within_a_sphere_μB": 4.27, "wave_type": "d", "mean_splitting_in_the_top_1_eV_of_filled_states_eV": 0.058, "mean_splitting_in_the_bottom_1_eV_of_empty_states_eV": 0.039, "largest_splitting_in_those_filled_states_eV": 0.294, "is_clearly_below_other_sorts_of_order": false, "best_other_order_less_best_altermagnet_meV_per_magnetic_atom": 0.5}, "structure": {"cell": {"a": 6.855, "b": 10.656, "c": 6.306}, "sites": [["Mn", "4c", 0, 0.0584, 0.25], ["Se", "8d", 0.1295, 0.3445, 0.0375], ["O", "4c", 0, 0.4288, 0.25], ["O", "8d", 0.1641, 0.0681, 0.546], ["O", "8d", 0.1952, 0.2128, 0.1604]], "relaxed_in": "r²SCAN+U (U = 1.7 eV on Mn)", "starting_structure": "a measured one from the Crystallography Open Database"}, "ground_state": {"method": "r²SCAN+U", "program": "dft", "energy_above_hull_meV_per_atom": 0, "magnetic_order": "antiferromagnetic"}, "notes_on_the_results": {"notes": ["In the calculated order, spins are parallel out to 3.39 Å, and opposed in all of the Mn–Mn pairs at 6.19 Å and in none at 6.31 Å. The real crystal's pattern can be another.", "It is an altermagnet, of d-wave type. No translation or inversion takes one spin's atoms to the other's, but a twofold screw rotation does. So the two spins' bands are split, with a sign that changes across two surfaces through Γ. Of the orders that were searched, the best that isn't an altermagnet lies within 0.5 meV per Mn of it, which is too close to rank. That compares the best order of each sort on the structure and k-points of the search's rougher runs, and so leaves out what each gains by relaxing. An order that alternates from cell to cell is no altermagnet. For each of the 7 distinct ways to double the cell, the one that is most like this order was also run, with no atom moved from this order's own relaxed structure. The lowest of those, which alternates across the (001) planes, lies within 0.5 meV per Mn of it, which is too close to rank. The energy that is given for the best other order counts the lowest of the doubled cells too.", "The splittings leave out spin–orbit coupling, and are between each band and the same band of the other spin at its k-point. A mean splitting is over a mesh of 251 k-points that is skewed to keep off the planes where symmetry allows no splitting. The largest splitting found in the top 1 eV of the filled states is 0.29 eV, between −0.30 and 0.00 eV from the valence top, at a point near k = (0.24, 0.46, 0.22). Bands are paired in order of energy, which understates a splitting where they cross. Here k is in the reciprocal axes of the conventional cell."]}, "run_times": {"this_property": ["r²SCAN+U single point with band energies (32 atoms, 90 k-points, bands at 125 k-points, spin-polarised): 84 s on 16 vCPUs (AMD EPYC).", "r²SCAN+U single point, 8 runs (spin-polarised): from 30 s (32 atoms, 64 k-points) to 53 s (64 atoms, 32 k-points) on 16 vCPUs (AMD EPYC), summing to 5.9 min.", "Together these used 1.9 vCPU-hours."]}}